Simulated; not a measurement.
{"material": "amorphous SiO₂/largely crystalline HfO₂ with an oxide layer of 50% Nd and 50% P", "family": "dipole layers between amorphous silica and largely crystalline hafnia", "design": {"dopant": "Nd", "codopant": "P", "share": 50}, "added_cations_1e14_per_cm2": {"Nd": 3.63, "P": 3.63}, "method": "Learned potentials made this structure. NEP89 quenched the two films, and PET-MAD relaxed them, and then, with every mass set to 25 u, melted the middle of the stack at 5000 K, held it at 3200 K for 4.5 ps, cooled it to 1400 K in 9 ps and then to 100 K, and relaxed it. r²SCAN in our DFT code at 500 eV (PAW, Γ point, dipole correction) then relaxed it for up to 12 steps, towards 0.12 eV/Å. Atoms tagged 0 stayed where the potentials put them, and those tagged 2 moved as one body. The undoped stacks' and crystalline oxides' values were calculated beforehand in our DFT code, with the same PAW files. A threshold shift is the vacuum step of a blank, which is the same stack with a layer of HfO₂, less this stack's. The learned potential is poor for open 4f shells, so it melted La in place of Nd, and only the DFT relaxation tells the two apart. There Nd is trivalent, with its 4f electrons held in the core, so their levels are left out of the gap. In trials with P alone, no chain of bonds joined the silica to the hafnia in 3 of 16 cells. The shift of such a cell is that of two separate faces with the oxide between them, and not of a bonded gate stack.", "check_against_measurements": "This method missed its check: for six elements, differences between mean shifts were 0.32 V off, where 0.25 was allowed and predicting no change gives 0.44. That supports a large change's direction, and not its size. The other quantities are unchecked. No measured shift was compared for Nd. No measured shift was compared for P.", "limits": "There is no silicon channel, gate metal or fixed charge, and the layer was put at the interface by hand. The potentials have no explicit long-range electrostatics. PET-MAD's energies favour large dipoles more than r²SCAN's do, so it probably exaggerates differences between layers. The slab's free faces can set its gap. The melt's height is fixed by an assumed volume for each oxide, which the added thickness mostly repeats.", "note": "This is one small glass. Its step scatters from glass to glass by 0.6 to 1.2 V, depending on the layer, so only the mean of many is a prediction. A state's shares are as our DFT code divides it among the atoms, and another division would give other shares.", "caution": "Some of these results are doubtful; see the notes after them.", "zero_of_the_shifts": "The blank only adds HfO₂ to HfO₂, which should shift nothing, yet its vacuum step lies 0.26 ± 0.05 V from that of the stack with no layer, for an unknown cause. So the zero of these shifts is unsure by about that much, and those from the blank were mostly more negative than the measured ones.", "threshold_shift_of_all_cells_V": {"mean": -0.519, "standard_error": 0.081, "cells": 128, "mean_from_the_stack_with_no_layer": -0.254}, "r2SCAN": {"vacuum_step_hafnia_less_silica_eV": -1.205, "slab_gap_eV": 4.135, "highest_filled_state_shares": {"O": 0.93, "Si": 0.01, "Hf": 0.0, "P": 0.0, "Nd": 0.06}, "lowest_empty_state_shares": {"O": 0.39, "Si": 0.0, "Hf": 0.61, "P": 0.0, "Nd": 0.0}, "threshold_shift_V": 0.229, "largest_force_left_eV_per_angstrom": 0.067, "dopants": {"Nd": {"effective_coordination_number": 5.35, "oxygen_bond_angstrom": 2.347, "share_of_its_oxygens_on_Si": 0.11, "share_of_its_oxygens_on_Hf": 0.53}, "P": {"effective_coordination_number": 3.95, "oxygen_bond_angstrom": 1.539, "share_of_its_oxygens_on_Si": 0.12, "share_of_its_oxygens_on_Hf": 0.44}}, "Si_O_Si_bridges": 46, "oxygens_on_one_Si": 4, "O_O_bonds": 0}, "structure_from_the_learned_potentials": {"cell_angstrom": [10.5, 10.5, 30.0], "elements": "O O O O O O Si O Si Si Si O O O O O Si Si Si O O O O O O Si Si Si O O O Si O O O O Si O O O O Si O O O O Si Si O O Si Si O O Si O O O O O Si Si Si Si O O O Si O O O Si O O Hf O O Hf O Hf O O O Hf O Hf O O O O Hf O Hf Hf Hf Hf O O O O O O Hf O O O Hf O Hf O O O O Hf O O Hf Hf O O O Hf O O Hf O Hf O O O Hf Hf O O O Hf Hf O O O O Hf O O O O O O O P O Nd O Nd O O O O Nd O O O O Nd P P O P", "tags": "101110011011010001010010011000100001011110010000100011110011111001010101211122122221221112212111211211222111121122221212211221122111221221112221111111111111111111111111", "positions_angstrom": [[7.515, 2.481, 9.901], [5.072, 6.774, 6.487], [5.704, 5.935, 9.826], [7.885, 4.317, 11.694], [1.152, 8.182, 11.843], [7.881, 7.636, 6.15], [1.552, 8.604, 6.492], [5.68, 8.483, 10.492], [4.121, 5.73, 9.764], [4.148, 9.952, 6.325], [7.99, 0.077, 11.539], [3.374, 7.038, 10.421], [2.979, 3.093, 6.394], [3.808, 1.152, 13.135], [3.766, 5.393, 8.217], [9.77, 1.144, 8.582], [4.413, 2.364, 6.626], [5.039, 9.8, 11.144], [8.202, 1.289, 8.985], [3.805, 4.532, 10.825], [1.189, 4.68, 7.976], [5.832, 3.13, 6.318], [1.459, 0.057, 12.568], [2.469, 7.542, 7.357], [9.342, 5.638, 5.429], [1.923, 6.93, 11.204], [2.976, 10.249, 13.152], [9.357, 4.074, 5.875], [6.7, 7.83, 8.341], [0.802, 9.751, 7.356], [1.052, 6.496, 9.935], [0.252, 5.694, 8.837], [4.373, 0.968, 5.777], [9.897, 6.681, 7.837], [2.63, 5.498, 5.894], [7.924, 6.854, 10.567], [3.447, 0.871, 8.779], [8.232, 1.594, 12.163], [0.626, 9.989, 10.038], [5.875, 2.722, 12.269], [9.785, 5.94, 12.202], [7.42, 2.819, 6.598], [1.883, 1.278, 8.596], [3.619, 3.688, 13.309], [0.444, 3.66, 5.788], [4.423, 2.023, 8.214], [1.805, 4.212, 6.519], [0.62, 0.262, 8.595], [6.411, 10.346, 11.932], [3.784, 10.035, 7.917], [9.432, 7.019, 6.296], [6.34, 7.835, 6.764], [3.889, 9.314, 12.179], [9.603, 4.923, 9.72], [6.551, 7.303, 9.842], [9.92, 2.894, 14.407], [8.34, 2.939, 5.189], [7.462, 1.465, 7.531], [8.6, 3.081, 18.848], [4.2, 0.398, 10.209], [4.685, 2.467, 13.366], [8.821, 5.536, 11.014], [3.635, 4.99, 12.384], [3.541, 6.37, 6.942], [8.438, 3.956, 7.274], [7.967, 10.469, 9.906], [2.795, 9.296, 5.62], [7.328, 2.815, 11.498], [5.598, 9.187, 6.2], [9.366, 9.797, 12.042], [0.24, 7.899, 5.753], [0.48, 9.64, 11.622], [7.788, 3.115, 22.792], [0.068, 1.137, 17.302], [2.481, 6.531, 20.73], [8.967, 1.387, 21.071], [7.788, 10.116, 22.793], [3.95, 1.361, 23.29], [8.768, 10.229, 19.006], [1.284, 6.61, 24.385], [7.832, 1.363, 24.75], [10.316, 6.612, 22.991], [10.316, 3.112, 22.993], [7.681, 3.178, 20.776], [2.579, 4.861, 24.761], [1.285, 3.11, 24.385], [3.371, 8.4, 21.004], [0.825, 9.86, 19.452], [6.283, 4.468, 20.723], [7.832, 4.863, 24.748], [6.539, 3.11, 24.379], [6.998, 5.683, 14.45], [9.202, 4.861, 23.277], [2.308, 3.174, 20.601], [5.01, 4.942, 19.377], [7.616, 10.206, 20.634], [0.138, 1.361, 24.805], [3.455, 10.305, 18.944], [0.747, 7.01, 19.846], [5.392, 1.36, 24.811], [5.284, 2.428, 14.917], [8.899, 8.607, 21.054], [1.285, 10.11, 24.385], [0.138, 4.862, 24.807], [2.538, 6.614, 22.804], [3.745, 4.88, 21.12], [10.246, 5.107, 19.609], [9.096, 4.652, 21.095], [4.681, 8.623, 15.509], [10.314, 10.11, 22.994], [4.794, 6.433, 15.391], [1.227, 1.447, 20.717], [5.063, 10.111, 22.998], [6.539, 6.61, 24.378], [2.579, 1.364, 24.762], [5.392, 8.36, 24.81], [4.869, 1.23, 19.311], [9.202, 1.361, 23.278], [6.514, 1.565, 20.37], [2.537, 3.115, 22.802], [7.789, 6.615, 22.792], [4.685, 8.27, 18.702], [3.317, 1.325, 16.062], [2.58, 8.363, 24.759], [3.951, 8.36, 23.288], [5.896, 8.506, 17.121], [9.837, 8.378, 19.256], [5.392, 4.86, 24.81], [7.831, 8.362, 24.747], [9.006, 6.572, 18.766], [2.392, 10.241, 20.688], [10.246, 1.342, 19.23], [0.138, 8.36, 24.807], [5.063, 3.111, 22.998], [3.535, 6.434, 19.053], [6.539, 10.11, 24.38], [9.202, 8.361, 23.277], [7.754, 2.289, 16.613], [5.973, 6.699, 18.97], [3.734, 1.308, 21.113], [5.063, 6.61, 22.996], [3.95, 4.86, 23.289], [2.537, 10.117, 22.803], [1.261, 4.881, 20.978], [2.275, 5.885, 12.434], [2.988, 9.491, 14.579], [8.746, 4.588, 16.835], [8.441, 8.453, 15.941], [4.972, 5.827, 12.888], [4.823, 1.315, 15.963], [0.069, 9.518, 15.111], [1.822, 10.123, 16.832], [3.876, 3.102, 19.204], [9.423, 5.013, 14.214], [6.534, 4.174, 17.908], [5.9, 7.931, 13.897], [5.389, 1.531, 17.373], [3.41, 8.428, 17.074], [7.329, 6.638, 17.084], [0.062, 8.397, 17.273], [5.435, 0.036, 15.379], [10.35, 6.945, 15.245], [5.856, 9.688, 19.751], [9.22, 1.115, 15.202], [5.71, 6.427, 14.139], [7.877, 3.504, 17.475], [0.692, 3.318, 19.157], [9.953, 8.289, 15.824]]}, "structure_after_r2SCAN": {"cell_angstrom": [10.5, 10.5, 30.0], "elements": "O O O O O O Si O Si Si Si O O O O O Si Si Si O O O O O O Si Si Si O O O Si O O O O Si O O O O Si O O O O Si Si O O Si Si O O Si O O O O O Si Si Si Si O O O Si O O O Si O O Hf O O Hf O Hf O O O Hf O Hf O O O O Hf O Hf Hf Hf Hf O O O O O O Hf O O O Hf O Hf O O O O Hf O O Hf Hf O O O Hf O O Hf O Hf O O O Hf Hf O O O Hf Hf O O O O Hf O O O O O O O P O Nd O Nd O O O O Nd O O O O Nd P P O P", "tags": "101110011011010001010010011000100001011110010000100011110011111001010101211122122221221112212111211211222111121122221212211221122111221221112221111111111111111111111111", "positions_angstrom": [[7.566, 2.518, 9.88], [5.072, 6.774, 6.487], [5.694, 5.959, 9.822], [7.918, 4.354, 11.696], [1.144, 8.241, 11.832], [7.881, 7.636, 6.15], [1.552, 8.604, 6.492], [5.685, 8.494, 10.504], [4.108, 5.78, 9.754], [4.148, 9.952, 6.325], [7.962, 0.103, 11.543], [3.359, 7.103, 10.376], [2.979, 3.093, 6.394], [3.778, 1.267, 12.983], [3.766, 5.393, 8.217], [9.77, 1.144, 8.582], [4.413, 2.364, 6.626], [5.032, 9.813, 11.143], [8.202, 1.289, 8.985], [3.772, 4.6, 10.815], [1.189, 4.68, 7.976], [5.832, 3.13, 6.318], [1.432, 0.17, 12.432], [2.469, 7.542, 7.357], [9.342, 5.638, 5.429], [1.909, 6.996, 11.176], [2.926, 10.384, 13.047], [9.357, 4.074, 5.875], [6.7, 7.83, 8.341], [0.802, 9.751, 7.356], [1.048, 6.535, 9.909], [0.252, 5.694, 8.837], [4.373, 0.968, 5.777], [9.897, 6.681, 7.837], [2.63, 5.498, 5.894], [7.933, 6.865, 10.547], [3.447, 0.871, 8.779], [8.203, 1.62, 12.159], [0.596, 9.954, 9.997], [5.855, 2.806, 12.15], [9.826, 6.006, 12.155], [7.42, 2.819, 6.598], [1.883, 1.278, 8.596], [3.592, 3.786, 13.268], [0.444, 3.66, 5.788], [4.423, 2.023, 8.214], [1.805, 4.212, 6.519], [0.62, 0.262, 8.595], [6.388, 10.375, 11.937], [3.784, 10.035, 7.917], [9.432, 7.019, 6.296], [6.34, 7.835, 6.764], [3.855, 9.366, 12.169], [9.616, 4.918, 9.716], [6.554, 7.316, 9.847], [9.866, 3.08, 14.314], [8.34, 2.939, 5.189], [7.462, 1.465, 7.531], [8.527, 3.462, 18.662], [4.203, 0.403, 10.196], [4.662, 2.572, 13.238], [8.847, 5.564, 11.003], [3.63, 5.094, 12.364], [3.541, 6.37, 6.942], [8.438, 3.956, 7.274], [7.928, 10.488, 9.907], [2.795, 9.296, 5.62], [7.35, 2.863, 11.468], [5.598, 9.187, 6.2], [9.34, 9.816, 12.009], [0.24, 7.899, 5.753], [0.444, 9.676, 11.586], [7.671, 3.473, 22.591], [0.04, 1.411, 17.135], [2.374, 6.874, 20.535], [8.88, 1.733, 20.87], [7.67, 10.474, 22.592], [3.832, 1.72, 23.088], [8.675, 10.57, 18.802], [1.167, 6.968, 24.183], [7.715, 1.722, 24.548], [10.199, 6.97, 22.789], [10.198, 3.47, 22.791], [7.59, 3.522, 20.578], [2.462, 5.219, 24.559], [1.167, 3.468, 24.184], [3.285, 8.739, 20.811], [0.719, 10.189, 19.287], [6.166, 4.772, 20.513], [7.714, 5.221, 24.546], [6.422, 3.468, 24.178], [7.034, 5.921, 14.378], [9.084, 5.22, 23.076], [2.213, 3.512, 20.394], [4.893, 5.249, 19.175], [7.528, 10.56, 20.432], [0.021, 1.719, 24.604], [3.339, 10.648, 18.737], [0.618, 7.357, 19.71], [5.275, 1.718, 24.609], [5.292, 2.574, 14.769], [8.799, 8.955, 20.853], [1.168, 10.468, 24.184], [0.02, 5.22, 24.605], [2.421, 6.972, 22.602], [3.64, 5.22, 20.919], [10.154, 5.437, 19.418], [8.992, 5.008, 20.896], [4.591, 8.802, 15.38], [10.197, 10.469, 22.792], [4.816, 6.6, 15.331], [1.143, 1.784, 20.526], [4.945, 10.469, 22.796], [6.421, 6.968, 24.177], [2.462, 1.722, 24.56], [5.274, 8.718, 24.609], [4.772, 1.548, 19.135], [9.085, 1.719, 23.076], [6.431, 1.904, 20.163], [2.42, 3.474, 22.601], [7.672, 6.973, 22.591], [4.629, 8.561, 18.544], [3.257, 1.571, 15.906], [2.462, 8.721, 24.558], [3.834, 8.719, 23.086], [5.828, 8.755, 16.95], [9.738, 8.702, 19.06], [5.274, 5.219, 24.609], [7.714, 8.72, 24.546], [8.921, 6.899, 18.535], [2.301, 10.574, 20.486], [10.178, 1.65, 19.056], [0.02, 8.718, 24.606], [4.946, 3.469, 22.796], [3.435, 6.756, 18.866], [6.422, 10.468, 24.178], [9.085, 8.719, 23.076], [7.685, 2.546, 16.497], [5.895, 6.986, 18.792], [3.637, 1.649, 20.92], [4.946, 6.968, 22.794], [3.832, 5.218, 23.088], [2.42, 10.475, 22.602], [1.165, 5.215, 20.774], [2.288, 5.998, 12.43], [2.878, 9.7, 14.509], [8.627, 4.884, 16.603], [8.419, 8.745, 15.993], [4.984, 5.92, 12.847], [4.76, 1.51, 15.818], [-0.012, 9.778, 14.99], [1.782, 10.388, 16.658], [3.781, 3.419, 18.995], [9.383, 5.194, 14.183], [6.431, 4.478, 17.688], [5.853, 8.095, 13.777], [5.342, 1.753, 17.21], [3.338, 8.694, 16.944], [7.247, 6.899, 16.923], [0.141, 8.655, 17.133], [5.328, 0.206, 15.247], [10.204, 7.196, 15.125], [5.755, 10.026, 19.575], [9.163, 1.334, 15.215], [5.71, 6.599, 14.062], [7.779, 3.81, 17.288], [0.612, 3.648, 18.961], [9.915, 8.546, 15.74]]}, "notes_on_the_results": {"known_limit": "Where our DFT code holds a lanthanide's 4f shell in the core, it uses pslibrary's PAW files with an added f projector. That projector was set by agreement with VASP, so a repeat in VASP isn't wholly independent. "}, "run_times": ["melt and quench of 2 cells with the learned potential PET-MAD, 64 runs (168 atoms): 2,090 to 5,038 s each on 4 vCPUs (AMD EPYC, Intel Xeon).", "r²SCAN relaxation in our DFT code, 128 runs (168 atoms): 156 to 801 s each on 16 vCPUs (AMD EPYC, Intel Xeon).", "HSE06 single point in our DFT code, 4 runs (168 atoms): 459 to 855 s each on 16 vCPUs (AMD EPYC, Intel Xeon)."]}